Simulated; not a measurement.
{"material": "monolayer WSSe (Se side down) on IrTe₂", "family": "contacts to monolayer semiconductors", "design": {"channel": "Se-down-WSSe", "contact": "IrTe2", "face": null}, "system": "monolayer WSSe (Se side down) on IrTe₂", "channel": "WSSe (Se side down)", "contact": "IrTe₂", "contact_structure": "1T", "contact_face": "(0001)", "method": "One unstrained sheet on a slab of the contact, relaxed in r²SCAN+rVV10 by our DFT code, with 0.1 eV of Gaussian smearing, from a structure that the learned potential PET-MAD had chosen and relaxed. The free sheet's HSE06 band edges, with spin–orbit shifts from r²SCAN in VASP, are placed by the electrostatic potential at the sheet's innermost atoms. The values are the cells' weighted mean.", "check_against_measurements": {"summary": "Against published spectra of 18 monolayers on clean conductors (such as those of Bruix et al.), hole barriers were 0.20 eV off (root mean square, and 0.64 at worst), and the change from one channel to another 0.13 eV off, while three monolayer transistors' electron barriers (Xing et al. and Liu et al.) were 0.16 to 0.63 eV under the calculated ones. The change from one contact to another is much less sure: in those spectra it was 0.23 eV off, no better than predicting no change (0.20), and in devices, mostly of thicker flakes that were calculated as one sheet, it was 0.34 eV off against 0.42, a gain that rests on one laboratory's series, with only 5 of 14 large calculated changes measured at half their size or more. One more measured contact gave no result, as its relaxation didn't settle. A later comparison, with one spectrum each of MoSSe, WSSe, PtTe₂, phosphorene, arsenene and PbI₂ (such as that of Sakano et al.), was worse: their hole barriers were 0.38 eV off (0.73 for phosphorene), and a change of channel 0.41 eV, against 0.73 for predicting none. Beyond those, only the dichalcogenides of Mo and W, PtSe₂, InSe and GaSe were compared. The other properties, the metallic compounds and most of the other contacts weren't.", "properties": {"electron barrier": {"bar": "missed, with an error of 0.23 eV in a change of contact in spectra, against 0.20 for predicting no change, though it met the bar in devices and, over all the spectra, for a change of channel", "least_change_taken_as_resolved": "0.45 eV"}, "hole barrier": {"bar": "missed, with an error of 0.23 eV in a change of contact in spectra, against 0.20 for predicting no change, though it met the bar in devices and, over all the spectra, for a change of channel", "least_change_taken_as_resolved": "0.45 eV"}}, "failed": {"a barrier's change between two contacts, against spectra": "an error in a change of 0.23 eV, against a bar of 0.40 and 0.20 for predicting no change, though it beat that against devices"}}, "limits": "This is an ideal, clean and static contact to an undoped sheet, unlike a metal that is evaporated straight onto one. The free sheet's edges are moved rigidly, which leaves out the contact's screening of the gap and the mixing of their states. Barriers read from transistors can be far lower. Only pure Fe, Co and Ni have spin, and no charge density wave is looked for, though a contact's free top layer can relax into one. The sheet can shift one thin slab's work function by up to about 0.3 eV.", "notes": ["its edges are moved with the potential at its middle, so once carriers enter a band that lies on one side, the barriers can be off by about 0.3 eV"], "definitions": "The electron barrier is the sheet's conduction edge less the Fermi level, and the hole barrier the Fermi level less its valence edge. The spacing is between the two facing planes of atoms. The work of separation parts the two without letting either relax.", "free_sheet": {"structure": "Janus 2H", "lattice_A": [3.233, 3.233], "ionisation_energy_eV": 5.216, "electron_affinity_eV": 3.286}, "values": {"electron_barrier_eV": 1.42, "hole_barrier_eV": 0.51, "work_function_of_slab_underside_eV": 5.098, "vacuum_level_change_on_adding_sheet_eV": 0.335, "rigid_work_of_separation_J_per_m2": 0.323, "spacing_between_outer_planes_A": 3.448}, "cells": [{"contact_thickness": "2 layers", "contact_strains": [-0.0144, -0.0144], "area_A2": 117.67, "weight": 0.256, "values": {"electron_barrier_eV": 1.479, "hole_barrier_eV": 0.451, "work_function_of_slab_underside_eV": 5.111, "vacuum_level_change_on_adding_sheet_eV": 0.382, "rigid_work_of_separation_J_per_m2": 0.306, "spacing_between_outer_planes_A": 3.516}, "largest_force_eV_per_A": 0.039, "structure_from_learned_potential": {"cell_A": [[-3.233, 11.199, 0.0], [-8.082, -8.4, 0.0], [0.0, 0.0, 29.054]], "symbols": ["W", "S", "Se", "W", "S", "Se", "W", "S", "Se", "W", "S", "Se", "W", "S", "Se", "W", "S", "Se", "W", "S", "Se", "W", "S", "Se", "W", "S", "Se", "W", "S", "Se", "W", "S", "Se", "W", "S", "Se", "W", "S", "Se", "Te", "Te", "Te", "Te", "Te", "Te", "Te", "Te", "Te", "Ir", "Ir", "Ir", "Ir", "Ir", "Ir", "Ir", "Ir", "Ir", "Te", "Te", "Te", "Te", "Te", "Te", "Te", "Te", "Te", "Te", "Te", "Te", "Te", "Te", "Te", "Te", "Te", "Te", "Ir", "Ir", "Ir", "Ir", "Ir", "Ir", "Ir", "Ir", "Ir", "Te", "Te", "Te", "Te", "Te", "Te", "Te", "Te", "Te"], "positions_A": [[-9.124, 3.515, 20.535], [-9.127, 5.389, 22.054], [-9.13, 5.373, 18.831], [-10.748, 6.312, 20.516], [-10.745, 8.185, 22.035], [-10.74, 8.169, 18.807], [-12.358, 9.112, 20.497], [-12.354, 10.973, 22.038], [-12.343, 10.99, 18.81], [-7.511, 6.319, 20.515], [-7.509, 8.187, 22.038], [-7.513, 8.178, 18.807], [-9.127, 9.115, 20.502], [-9.119, 10.979, 22.037], [-9.123, 10.986, 18.805], [-10.736, 11.915, 20.513], [-10.732, 13.779, 22.052], [-10.744, 13.792, 18.829], [-5.891, 9.112, 20.503], [-5.897, 10.976, 22.038], [-5.882, 10.976, 18.806], [-7.508, 11.914, 20.501], [-7.504, 13.781, 22.034], [-7.514, 13.783, 18.804], [-9.123, 14.721, 20.513], [-9.119, 16.587, 22.039], [-9.137, 16.588, 18.81], [-2.653, 9.11, 20.514], [-2.662, 10.974, 22.053], [-2.644, 10.98, 18.831], [-4.277, 11.908, 20.516], [-4.285, 13.781, 22.04], [-4.271, 13.764, 18.812], [-5.894, 14.714, 20.497], [-5.892, 16.58, 22.028], [-5.89, 16.579, 18.795], [-7.506, 17.515, 20.497], [-7.509, 19.375, 22.034], [-7.498, 19.386, 18.806], [-2.164, 7.463, 15.347], [-4.817, 4.665, 15.349], [-1.07, 3.771, 15.339], [-7.539, 1.845, 15.32], [-3.767, 0.946, 15.375], [-0.012, 0.022, 15.312], [-6.45, -1.86, 15.373], [-5.91, 8.411, 15.373], [-8.582, 5.616, 15.308], [-2.688, 5.3, 13.892], [-5.369, 2.489, 13.925], [-1.636, 1.588, 13.923], [-8.08, -0.345, 13.922], [-4.296, -1.236, 13.947], [-3.773, 9.018, 13.917], [-6.991, -4.021, 13.922], [-6.411, 6.24, 13.918], [-9.148, 3.424, 13.916], [-8.612, -2.499, 12.476], [-3.239, 3.127, 12.479], [-7.541, -6.211, 12.52], [-5.922, 0.308, 12.521], [-2.149, -0.603, 12.516], [-9.686, 1.24, 12.514], [-4.823, -3.412, 12.518], [-4.285, 6.861, 12.466], [-6.987, 4.058, 12.516], [-2.155, 7.466, 9.85], [-4.85, 4.666, 9.85], [-1.078, 3.733, 9.85], [-7.544, 1.867, 9.85], [-3.772, 0.933, 9.85], [0.0, 0.0, 9.85], [-6.466, -1.867, 9.85], [-5.927, 8.4, 9.85], [-8.621, 5.6, 9.85], [-2.694, 5.289, 8.455], [-5.388, 2.489, 8.455], [-1.616, 1.556, 8.455], [-8.082, -0.311, 8.455], [-4.311, -1.244, 8.455], [-3.772, 9.022, 8.455], [-7.005, -4.044, 8.455], [-6.466, 6.222, 8.455], [-9.16, 3.422, 8.455], [-8.621, -2.489, 7.0], [-3.233, 3.111, 7.0], [-7.544, -6.222, 7.0], [-5.927, 0.311, 7.0], [-2.155, -0.622, 7.0], [-9.699, 1.244, 7.0], [-4.85, -3.422, 7.0], [-4.311, 6.844, 7.0], [-7.005, 4.044, 7.0]]}, "structure_after_dft": {"cell_A": [[-3.233, 11.199, 0.0], [-8.082, -8.4, 0.0], [0.0, 0.0, 29.054]], "symbols": ["W", "S", "Se", "W", "S", "Se", "W", "S", "Se", "W", "S", "Se", "W", "S", "Se", "W", "S", "Se", "W", "S", "Se", "W", "S", "Se", "W", "S", "Se", "W", "S", "Se", "W", "S", "Se", "W", "S", "Se", "W", "S", "Se", "Te", "Te", "Te", "Te", "Te", "Te", "Te", "Te", "Te", "Ir", "Ir", "Ir", "Ir", "Ir", "Ir", "Ir", "Ir", "Ir", "Te", "Te", "Te", "Te", "Te", "Te", "Te", "Te", "Te", "Te", "Te", "Te", "Te", "Te", "Te", "Te", "Te", "Te", "Ir", "Ir", "Ir", "Ir", "Ir", "Ir", "Ir", "Ir", "Ir", "Te", "Te", "Te", "Te", "Te", "Te", "Te", "Te", "Te"], "positions_A": [[-9.123, 3.515, 20.57], [-9.129, 5.392, 22.087], [-9.137, 5.37, 18.868], [-10.749, 6.313, 20.546], [-10.744, 8.19, 22.058], [-10.747, 8.169, 18.826], [-12.357, 9.115, 20.52], [-12.349, 10.974, 22.064], [-12.345, 10.992, 18.833], [-7.515, 6.319, 20.542], [-7.513, 8.191, 22.056], [-7.519, 8.174, 18.822], [-9.129, 9.117, 20.519], [-9.114, 10.98, 22.053], [-9.125, 10.991, 18.818], [-10.733, 11.919, 20.537], [-10.726, 13.779, 22.082], [-10.745, 13.799, 18.861], [-5.892, 9.108, 20.519], [-5.898, 10.971, 22.056], [-5.879, 10.974, 18.822], [-7.503, 11.914, 20.517], [-7.501, 13.777, 22.056], [-7.512, 13.788, 18.822], [-9.12, 14.722, 20.539], [-9.12, 16.59, 22.065], [-9.141, 16.587, 18.836], [-2.652, 9.108, 20.541], [-2.663, 10.969, 22.085], [-2.64, 10.978, 18.865], [-4.274, 11.904, 20.543], [-4.286, 13.777, 22.068], [-4.27, 13.762, 18.84], [-5.891, 14.712, 20.522], [-5.892, 16.58, 22.05], [-5.892, 16.579, 18.816], [-7.508, 17.514, 20.52], [-7.512, 19.374, 22.056], [-7.497, 19.382, 18.824], [-2.181, 7.445, 15.315], [-4.818, 4.652, 15.316], [-1.083, 3.774, 15.308], [-7.548, 1.824, 15.295], [-3.78, 0.938, 15.36], [-0.031, 0.013, 15.286], [-6.455, -1.872, 15.359], [-5.915, 8.405, 15.352], [-8.585, 5.615, 15.282], [-2.7, 5.293, 13.857], [-5.38, 2.473, 13.918], [-1.653, 1.588, 13.921], [-8.09, -0.366, 13.919], [-4.304, -1.241, 13.953], [-3.786, 9.013, 13.906], [-6.996, -4.022, 13.915], [-6.412, 6.237, 13.913], [-9.158, 3.418, 13.927], [-8.618, -2.515, 12.465], [-3.259, 3.115, 12.47], [-7.552, -6.218, 12.53], [-5.933, 0.29, 12.519], [-2.164, -0.605, 12.516], [-9.691, 1.23, 12.523], [-4.826, -3.416, 12.519], [-4.294, 6.86, 12.454], [-6.997, 4.05, 12.524], [-2.155, 7.466, 9.816], [-4.85, 4.666, 9.816], [-1.078, 3.733, 9.816], [-7.544, 1.867, 9.816], [-3.772, 0.933, 9.816], [0.0, 0.0, 9.816], [-6.466, -1.867, 9.816], [-5.927, 8.4, 9.816], [-8.621, 5.6, 9.816], [-2.694, 5.289, 8.428], [-5.388, 2.489, 8.428], [-1.616, 1.556, 8.428], [-8.082, -0.311, 8.428], [-4.311, -1.244, 8.428], [-3.772, 9.022, 8.428], [-7.005, -4.044, 8.428], [-6.466, 6.222, 8.428], [-9.16, 3.422, 8.428], [-8.621, -2.489, 6.99], [-3.233, 3.111, 6.99], [-7.544, -6.222, 6.99], [-5.927, 0.311, 6.99], [-2.155, -0.622, 6.99], [-9.699, 1.244, 6.99], [-4.85, -3.422, 6.99], [-4.311, 6.844, 6.99], [-7.005, 4.044, 6.99]]}}, {"contact_thickness": "2 layers", "contact_strains": [0.0388, -0.0289], "area_A2": 190.09, "weight": 0.744, "values": {"electron_barrier_eV": 1.4, "hole_barrier_eV": 0.53, "work_function_of_slab_underside_eV": 5.094, "vacuum_level_change_on_adding_sheet_eV": 0.319, "rigid_work_of_separation_J_per_m2": 0.329, "spacing_between_outer_planes_A": 3.425}, "largest_force_eV_per_A": 0.009, "structure_from_learned_potential": {"cell_A": [[-11.315, 8.4, 0.0], [-11.315, -8.4, 0.0], [0.0, 0.0, 28.827]], "symbols": ["W", "S", "Se", "W", "S", "Se", "W", "S", "Se", "W", "S", "Se", "W", "S", "Se", "W", "S", "Se", "W", "S", "Se", "W", "S", "Se", "W", "S", "Se", "W", "S", "Se", "W", "S", "Se", "W", "S", "Se", "W", "S", "Se", "W", "S", "Se", "W", "S", "Se", "W", "S", "Se", "W", "S", "Se", "W", "S", "Se", "W", "S", "Se", "W", "S", "Se", "W", "S", "Se", "Te", "Te", "Te", "Te", "Te", "Te", "Te", "Te", "Te", "Te", "Te", "Te", "Te", "Te", "Ir", "Ir", "Ir", "Ir", "Ir", "Ir", "Ir", "Ir", "Ir", "Ir", "Ir", "Ir", "Ir", "Ir", "Te", "Te", "Te", "Te", "Te", "Te", "Te", "Te", "Te", "Te", "Te", "Te", "Te", "Te", "Te", "Te", "Te", "Te", "Te", "Te", "Te", "Te", "Te", "Te", "Te", "Te", "Te", "Te", "Ir", "Ir", "Ir", "Ir", "Ir", "Ir", "Ir", "Ir", "Ir", "Ir", "Ir", "Ir", "Ir", "Ir", "Te", "Te", "Te", "Te", "Te", "Te", "Te", "Te", "Te", "Te", "Te", "Te", "Te", "Te"], "positions_A": [[-27.042, 4.039, 20.225], [-27.039, 5.908, 21.749], [-27.031, 5.905, 18.521], [-28.651, 6.839, 20.215], [-28.654, 8.692, 21.766], [-28.633, 8.725, 18.539], [-22.186, 1.244, 20.227], [-22.197, 3.104, 21.763], [-22.176, 3.112, 18.533], [-23.806, 4.041, 20.224], [-23.81, 5.905, 21.758], [-23.797, 5.909, 18.525], [-25.419, 6.841, 20.222], [-25.412, 8.697, 21.77], [-25.417, 8.726, 18.539], [-27.03, 9.642, 20.255], [-27.027, 11.494, 21.809], [-27.031, 11.528, 18.585], [-18.949, 1.238, 20.239], [-18.965, 3.091, 21.792], [-18.926, 3.121, 18.568], [-20.57, 4.036, 20.251], [-20.589, 5.9, 21.787], [-20.549, 5.902, 18.558], [-22.189, 6.839, 20.236], [-22.19, 8.705, 21.769], [-22.185, 8.706, 18.538], [-23.801, 9.644, 20.24], [-23.785, 11.506, 21.782], [-23.821, 11.524, 18.554], [-17.333, 4.039, 20.293], [-17.345, 5.906, 21.827], [-17.327, 5.903, 18.601], [-18.957, 6.834, 20.282], [-18.968, 8.715, 21.795], [-18.947, 8.682, 18.568], [-20.576, 9.639, 20.241], [-20.569, 11.515, 21.759], [-20.577, 11.496, 18.529], [-22.186, 12.447, 20.231], [-22.172, 14.313, 21.76], [-22.205, 14.316, 18.529], [-14.101, 4.048, 20.28], [-14.087, 5.915, 21.811], [-14.125, 5.915, 18.585], [-15.724, 6.842, 20.301], [-15.721, 8.726, 21.806], [-15.733, 8.686, 18.581], [-17.345, 9.637, 20.265], [-17.345, 11.523, 21.765], [-17.34, 11.479, 18.538], [-18.958, 12.439, 20.218], [-18.955, 14.308, 21.743], [-18.949, 14.304, 18.512], [-12.487, 6.849, 20.252], [-12.479, 8.718, 21.774], [-12.505, 8.709, 18.545], [-14.11, 9.644, 20.253], [-14.107, 11.521, 21.764], [-14.112, 11.493, 18.534], [-9.253, 6.843, 20.211], [-9.256, 8.7, 21.754], [-9.245, 8.721, 18.524], [0.219, 0.11, 15.142], [-3.811, 0.724, 15.11], [-6.291, -2.284, 15.079], [-8.727, -5.279, 15.13], [-5.46, 4.324, 15.145], [-7.887, 1.337, 15.114], [-10.33, -1.668, 15.124], [-12.724, -4.684, 15.146], [-9.484, 4.916, 15.139], [-11.925, 1.905, 15.132], [-14.369, -1.11, 15.133], [-13.511, 5.492, 15.108], [-15.997, 2.472, 15.092], [-18.425, -0.491, 15.15], [-1.635, 1.46, 13.76], [-5.699, 2.066, 13.766], [-8.164, -0.929, 13.747], [-10.579, -3.935, 13.754], [-7.317, 5.66, 13.76], [-9.764, 2.666, 13.756], [-12.208, -0.348, 13.758], [-14.603, -3.37, 13.762], [-11.342, 6.257, 13.758], [-13.807, 3.232, 13.761], [-16.254, 0.2, 13.751], [-4.084, -1.55, 13.77], [-6.551, -4.567, 13.748], [-20.258, 0.858, 13.755], [-1.897, -0.801, 12.417], [-5.949, -0.194, 12.424], [-8.389, -3.188, 12.398], [-10.783, -6.189, 12.386], [-7.568, 3.402, 12.41], [-10.027, 0.416, 12.398], [-12.436, -2.598, 12.394], [-3.508, 2.781, 12.4], [-11.63, 4.004, 12.406], [-14.074, 0.987, 12.403], [-16.452, -2.039, 12.378], [-15.666, 4.596, 12.422], [-18.077, 1.583, 12.386], [-9.17, 7.004, 12.392], [0.0, 0.0, 9.744], [-4.041, 0.6, 9.744], [-6.466, -2.4, 9.744], [-8.891, -5.4, 9.744], [-5.658, 4.2, 9.744], [-8.082, 1.2, 9.744], [-10.507, -1.8, 9.744], [-12.932, -4.8, 9.744], [-9.699, 4.8, 9.744], [-12.124, 1.8, 9.744], [-14.548, -1.2, 9.744], [-13.74, 5.4, 9.744], [-16.165, 2.4, 9.744], [-18.59, -0.6, 9.744], [-1.886, 1.4, 8.401], [-5.927, 2.0, 8.401], [-8.352, -1.0, 8.401], [-10.777, -4.0, 8.401], [-7.544, 5.6, 8.401], [-9.968, 2.6, 8.401], [-12.393, -0.4, 8.401], [-14.818, -3.4, 8.401], [-11.585, 6.2, 8.401], [-14.01, 3.2, 8.401], [-16.434, 0.2, 8.401], [-4.311, -1.6, 8.401], [-6.735, -4.6, 8.401], [-20.476, 0.8, 8.401], [-2.155, -0.8, 7.0], [-6.197, -0.2, 7.0], [-8.621, -3.2, 7.0], [-11.046, -6.2, 7.0], [-7.813, 3.4, 7.0], [-10.238, 0.4, 7.0], [-12.663, -2.6, 7.0], [-3.772, 2.8, 7.0], [-11.854, 4.0, 7.0], [-14.279, 1.0, 7.0], [-16.704, -2.0, 7.0], [-15.896, 4.6, 7.0], [-18.32, 1.6, 7.0], [-9.43, 7.0, 7.0]]}, "structure_after_dft": {"cell_A": [[-11.315, 8.4, 0.0], [-11.315, -8.4, 0.0], [0.0, 0.0, 28.827]], "symbols": ["W", "S", "Se", "W", "S", "Se", "W", "S", "Se", "W", "S", "Se", "W", "S", "Se", "W", "S", "Se", "W", "S", "Se", "W", "S", "Se", "W", "S", "Se", "W", "S", "Se", "W", "S", "Se", "W", "S", "Se", "W", "S", "Se", "W", "S", "Se", "W", "S", "Se", "W", "S", "Se", "W", "S", "Se", "W", "S", "Se", "W", "S", "Se", "W", "S", "Se", "W", "S", "Se", "Te", "Te", "Te", "Te", "Te", "Te", "Te", "Te", "Te", "Te", "Te", "Te", "Te", "Te", "Ir", "Ir", "Ir", "Ir", "Ir", "Ir", "Ir", "Ir", "Ir", "Ir", "Ir", "Ir", "Ir", "Ir", "Te", "Te", "Te", "Te", "Te", "Te", "Te", "Te", "Te", "Te", "Te", "Te", "Te", "Te", "Te", "Te", "Te", "Te", "Te", "Te", "Te", "Te", "Te", "Te", "Te", "Te", "Te", "Te", "Ir", "Ir", "Ir", "Ir", "Ir", "Ir", "Ir", "Ir", "Ir", "Ir", "Ir", "Ir", "Ir", "Ir", "Te", "Te", "Te", "Te", "Te", "Te", "Te", "Te", "Te", "Te", "Te", "Te", "Te", "Te"], "positions_A": [[-27.046, 4.043, 20.216], [-27.036, 5.919, 21.729], [-27.041, 5.901, 18.498], [-28.654, 6.843, 20.197], [-28.658, 8.694, 21.747], [-28.637, 8.727, 18.518], [-22.193, 1.244, 20.221], [-22.2, 3.116, 21.738], [-22.193, 3.1, 18.504], [-23.813, 4.043, 20.198], [-23.81, 5.911, 21.721], [-23.807, 5.907, 18.485], [-25.421, 6.845, 20.192], [-25.41, 8.692, 21.749], [-25.418, 8.738, 18.519], [-27.031, 9.643, 20.242], [-27.038, 11.484, 21.812], [-27.022, 11.538, 18.593], [-18.954, 1.239, 20.217], [-18.982, 3.089, 21.77], [-18.924, 3.118, 18.542], [-20.576, 4.035, 20.215], [-20.602, 5.895, 21.753], [-20.547, 5.904, 18.52], [-22.19, 6.838, 20.196], [-22.189, 8.693, 21.743], [-22.186, 8.72, 18.508], [-23.798, 9.646, 20.226], [-23.778, 11.492, 21.789], [-23.822, 11.541, 18.563], [-17.338, 4.035, 20.287], [-17.366, 5.897, 21.83], [-17.313, 5.903, 18.612], [-18.961, 6.831, 20.265], [-18.979, 8.708, 21.785], [-18.94, 8.686, 18.558], [-20.573, 9.638, 20.224], [-20.563, 11.507, 21.755], [-20.583, 11.508, 18.522], [-22.184, 12.448, 20.242], [-22.161, 14.312, 21.777], [-22.22, 14.321, 18.548], [-14.1, 4.046, 20.303], [-14.09, 5.91, 21.844], [-14.124, 5.918, 18.627], [-15.727, 6.84, 20.329], [-15.731, 8.732, 21.828], [-15.733, 8.677, 18.61], [-17.348, 9.637, 20.271], [-17.346, 11.53, 21.764], [-17.346, 11.475, 18.536], [-18.958, 12.442, 20.213], [-18.949, 14.314, 21.735], [-18.963, 14.305, 18.501], [-12.49, 6.849, 20.285], [-12.476, 8.731, 21.792], [-12.522, 8.697, 18.566], [-14.116, 9.644, 20.272], [-14.107, 11.538, 21.758], [-14.127, 11.478, 18.531], [-9.256, 6.846, 20.213], [-9.255, 8.709, 21.744], [-9.262, 8.714, 18.511], [-0.052, 0.209, 15.116], [-4.107, 0.823, 15.102], [-6.576, -2.188, 15.094], [-8.996, -5.18, 15.13], [-5.739, 4.417, 15.126], [-8.178, 1.42, 15.118], [-10.609, -1.586, 15.129], [-12.999, -4.582, 15.128], [-9.77, 4.998, 15.125], [-12.216, 1.98, 15.115], [-14.644, -1.014, 15.126], [-13.813, 5.587, 15.093], [-16.279, 2.577, 15.101], [-18.686, -0.399, 15.13], [-1.922, 1.555, 13.794], [-5.993, 2.155, 13.793], [-8.442, -0.842, 13.783], [-10.842, -3.841, 13.777], [-7.602, 5.746, 13.782], [-10.046, 2.746, 13.783], [-12.477, -0.272, 13.778], [-14.876, -3.267, 13.784], [-11.632, 6.344, 13.791], [-14.09, 3.32, 13.791], [-16.511, 0.315, 13.779], [-4.378, -1.454, 13.802], [-6.824, -4.464, 13.783], [-20.521, 0.962, 13.78], [-2.199, -0.715, 12.424], [-6.253, -0.113, 12.422], [-8.674, -3.11, 12.4], [-11.078, -6.11, 12.401], [-7.871, 3.479, 12.413], [-10.312, 0.482, 12.402], [-12.719, -2.53, 12.391], [-3.813, 2.87, 12.413], [-11.921, 4.079, 12.413], [-14.344, 1.063, 12.402], [-16.746, -1.944, 12.397], [-15.955, 4.68, 12.422], [-18.354, 1.672, 12.394], [-9.469, 7.088, 12.41], [0.0, 0.0, 9.752], [-4.041, 0.6, 9.752], [-6.466, -2.4, 9.752], [-8.891, -5.4, 9.752], [-5.658, 4.2, 9.752], [-8.082, 1.2, 9.752], [-10.507, -1.8, 9.752], [-12.932, -4.8, 9.752], [-9.699, 4.8, 9.752], [-12.124, 1.8, 9.752], [-14.548, -1.2, 9.752], [-13.74, 5.4, 9.752], [-16.165, 2.4, 9.752], [-18.59, -0.6, 9.752], [-1.886, 1.4, 8.394], [-5.927, 2.0, 8.394], [-8.352, -1.0, 8.394], [-10.777, -4.0, 8.394], [-7.544, 5.6, 8.394], [-9.968, 2.6, 8.394], [-12.393, -0.4, 8.394], [-14.818, -3.4, 8.394], [-11.585, 6.2, 8.394], [-14.01, 3.2, 8.394], [-16.434, 0.2, 8.394], [-4.311, -1.6, 8.394], [-6.735, -4.6, 8.394], [-20.476, 0.8, 8.394], [-2.155, -0.8, 7.014], [-6.197, -0.2, 7.014], [-8.621, -3.2, 7.014], [-11.046, -6.2, 7.014], [-7.813, 3.4, 7.014], [-10.238, 0.4, 7.014], [-12.663, -2.6, 7.014], [-3.772, 2.8, 7.014], [-11.854, 4.0, 7.014], [-14.279, 1.0, 7.014], [-16.704, -2.0, 7.014], [-15.896, 4.6, 7.014], [-18.32, 1.6, 7.014], [-9.43, 7.0, 7.014]]}}], "notes_on_the_results": {"notes": ["the sheet is polar, so its ionisation energy and affinity are those of the side that faces the contact; on the free sheet's far side the vacuum level differs from that side's by +0.71 eV, in r²SCAN"]}, "run_times": ["starting structure from the learned potential PET-MAD, 2 runs (93 to 147 atoms): 35 to 50 s each on 16 vCPUs (AMD EPYC).", "r²SCAN+rVV10 relaxation in our DFT code (93 atoms): 1,381 s on 16 vCPUs (Intel Xeon).", "r²SCAN+rVV10 single point in our DFT code, 2 runs (93 to 147 atoms): 167 to 278 s each on 60 vCPUs (AMD EPYC).", "r²SCAN+rVV10 single points on the whole and its two parts in our DFT code (93 atoms): 370 s on 16 vCPUs (AMD EPYC).", "r²SCAN+rVV10 relaxation in our DFT code (147 atoms): 2,769 s on 60 vCPUs (AMD EPYC).", "r²SCAN+rVV10 single points on the whole and its two parts in our DFT code (147 atoms): 1,269 s on 60 vCPUs (Intel Xeon)."]}